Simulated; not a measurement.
{"formula": "C14H15N3O5S2", "space_group": "P1", "property": "Bader charges", "method": {"name": "r²SCAN+rVV10, with Bader's analysis of the density", "program": "our DFT code", "known_error": "In our tests on over 100 crystals, our DFT code's and VASP's mean charges of an element differed by 0.01 e in the median, and by about 0.3 e at most, in perchlorates, where our DFT code's match a calculation with all the electrons."}, "notes": ["Sites are numbered by element in the order of the structure's list, and are given only where an element's atoms differ by 0.05 e or more.", "A Bader charge is not an oxidation state: in a salt it's usually smaller, and in an alloy it also counts how the atoms share the space.", "Our own script averages the atoms' charges, and gives any maximum of the density on a bond between two like atoms of a non-metal or metalloid to those atoms.", "The remaining notes are on the crystal's structure and ground state.", "In a crystal of molecules, the gap in r²SCAN+rVV10 was typically 35 to 45% narrower than by G₀W₀ in our tests."], "values": {"mean_charges_e": {"C": 0.06, "H": 0.2, "O": -1.04, "N": -0.76, "S": 1.82}, "charges_of_unlike_sites_e": {"C1": -0.11, "C2": 1.15, "C3": -0.05, "C4": 1.14, "C5": -0.03, "C6": -0.05, "C7": -0.05, "C8": -0.04, "C9": -0.04, "C10": 0.03, "C11": 0.03, "C12": -0.04, "C13": -0.17, "C14": 0.23, "C15": -0.17, "C16": 0.21, "C17": -0.06, "C18": -0.04, "C19": 0.0, "C20": 0.01, "C21": -0.01, "C22": -0.02, "C23": 0.0, "C24": -0.04, "C25": 0.0, "C26": 0.01, "C27": -0.1, "C28": -0.04, "H1": 0.08, "H2": 0.1, "H3": 0.52, "H4": 0.08, "H5": 0.52, "H6": 0.1, "H7": 0.52, "H8": 0.06, "H9": 0.49, "H10": 0.5, "H11": 0.06, "H12": 0.13, "H13": 0.13, "H14": 0.5, "H15": 0.06, "H16": 0.06, "H17": 0.06, "H18": 0.07, "H19": 0.06, "H20": 0.07, "H21": 0.53, "H22": 0.1, "H23": 0.12, "H24": 0.13, "H25": 0.51, "H26": 0.13, "H27": 0.09, "H28": 0.05, "H29": 0.09, "H30": 0.06, "O1": -1.41, "O2": -1.41, "O3": -1.41, "O4": -0.49, "O5": -0.48, "O6": -1.41, "O7": -1.41, "O8": -1.41, "O9": -0.5, "O10": -0.48, "N1": -1.34, "N2": -1.32, "N3": -1.3, "N4": 0.37, "N5": 0.37, "N6": -1.36, "S1": 3.43, "S2": 3.43, "S3": 0.19, "S4": 0.24}, "mean_basin_volumes_Å3": {"C": 10.6, "H": 5.3, "O": 17.0, "N": 13.4, "S": 15.4}}, "structure": {"cell": {"a": 5.958, "b": 7.772, "c": 17.174, "alpha": 79.88, "beta": 88.14, "gamma": 86.59}, "sites": [["C", "1a", 0, 0, 0], ["C", "1a", 0.032, 0.7479, 0.3899], ["C", "1a", 0.0419, 0.0697, 0.2126], ["C", "1a", 0.0706, 0.3418, 0.9214], ["C", "1a", 0.0911, 0.0124, 0.0793], ["C", "1a", 0.2563, 0.9951, 0.2312], ["C", "1a", 0.3066, 0.9393, 0.0979], ["C", "1a", 0.3885, 0.9301, 0.1736], ["C", "1a", 0.4712, 0.4093, 0.1719], ["C", "1a", 0.4889, 0.2507, 0.6007], ["C", "1a", 0.4768, 0.7715, 0.7115], ["C", "1a", 0.5202, 0.4874, 0.0945], ["C", "1a", 0.5798, 0.2447, 0.5258], ["C", "1a", 0.5848, 0.7805, 0.6384], ["C", "1a", 0.582, 0.838, 0.7698], ["C", "1a", 0.6155, 0.3175, 0.6535], ["C", "1a", 0.6177, 0.4203, 0.2321], ["C", "1a", 0.7166, 0.5758, 0.0773], ["C", "1a", 0.7927, 0.3042, 0.5046], ["C", "1a", 0.7938, 0.8513, 0.6221], ["C", "1a", 0.7885, 0.9136, 0.7551], ["C", "1a", 0.8138, 0.5109, 0.215], ["C", "1a", 0.8287, 0.3782, 0.6343], ["C", "1a", 0.8624, 0.5886, 0.1373], ["C", "1a", 0.894, 0.9188, 0.6811], ["C", "1a", 0.9155, 0.3717, 0.5588], ["C", "1a", 0.9692, 0.5298, 0.2795], ["C", "1a", 0.9599, 0.0794, 0.137], ["H", "1a", 0.0553, 0.9766, 0.6693], ["H", "1a", 0.0794, 0.4206, 0.5416], ["H", "1a", 0.0971, 0.9363, 0.4538], ["H", "1a", 0.1219, 0.5922, 0.2555], ["H", "1a", 0.1046, 0.6043, 0.8786], ["H", "1a", 0.1263, 0.9476, 0.9619], ["H", "1a", 0.2578, 0.54, 0.3898], ["H", "1a", 0.3221, 0.9908, 0.2897], ["H", "1a", 0.3488, 0.709, 0.4308], ["H", "1a", 0.3432, 0.1687, 0.9291], ["H", "1a", 0.3198, 0.3382, 0.1852], ["H", "1a", 0.3253, 0.2025, 0.6184], ["H", "1a", 0.3155, 0.7138, 0.7225], ["H", "1a", 0.399, 0.3882, 0.9082], ["H", "1a", 0.4089, 0.887, 0.0531], ["H", "1a", 0.4066, 0.4788, 0.0475], ["H", "1a", 0.5558, 0.8721, 0.1873], ["H", "1a", 0.5796, 0.3571, 0.2923], ["H", "1a", 0.7539, 0.6354, 0.0168], ["H", "1a", 0.7929, 0.1381, 0.1231], ["H", "1a", 0.8287, 0.9549, 0.4121], ["H", "1a", 0.8649, 0.296, 0.4466], ["H", "1a", 0.8738, 0.8531, 0.5647], ["H", "1a", 0.8671, 0.9664, 0.8011], ["H", "1a", 0.8307, 0.5398, 0.8983], ["H", "1a", 0.9227, 0.4282, 0.6775], ["H", "1a", 0.8614, 0.9118, 0.0065], ["H", "1a", 0.937, 0.1201, 0.2572], ["H", "1a", 1.0137, 0.4051, 0.3173], ["H", "1a", 1.0152, 0.6586, 0.1242], ["O", "1a", 0.2118, 0.8206, 0.8524], ["O", "1a", 0.2802, 0.3055, 0.415], ["O", "1a", 0.2801, 0.0322, 0.5085], ["O", "1a", 0.2839, 0.6596, 0.5909], ["O", "1a", 0.3233, 0.2812, 0.7457], ["O", "1a", 0.53, 0.9423, 0.9062], ["O", "1a", 0.5306, 0.6293, 0.9022], ["O", "1a", 0.575, 0.0823, 0.4053], ["O", "1a", 0.5747, 0.7117, 0.5135], ["O", "1a", 0.6316, 0.3801, 0.7796], ["N", "1a", -0.0015, 0.5056, 0.8968], ["N", "1a", 0.2338, 0.6674, 0.3966], ["N", "1a", 0.2871, 0.2952, 0.9272], ["N", "1a", 0.4733, 0.7126, 0.5768], ["N", "1a", 0.5167, 0.326, 0.7321], ["N", "1a", 0.9833, 0.8907, 0.4197], ["S", "1a", 0.4171, 0.1592, 0.4579], ["S", "1a", 0.4538, 0.8077, 0.8657], ["S", "1a", 0.8186, 0.6757, 0.3389], ["S", "1a", 0.8604, 0.1948, 0.9443]], "relaxed_in": "r²SCAN+rVV10", "starting_structure": "a measured one from the Crystallography Open Database"}, "ground_state": {"method": "r²SCAN+rVV10", "program": "our DFT code", "energy_above_hull_meV_per_atom": 275, "magnetic_order": "none"}, "run_times": {"this_property": ["Our DFT code, r²SCAN+rVV10 single point with Bader charges (78 atoms, 60 k-points): 3.1 min on 16 vCPUs (Intel Xeon)."]}}